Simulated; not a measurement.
{"formula": "C11H14N4O5", "space_group": "P-1", "property": "band gap", "method": {"name": "HSE06, without phonons or spin–orbit coupling, but for the values that name the coupling", "program": "dft", "known_error": "In our tests on crystals of molecules or rare-gas atoms, HSE06's gap was 2 to 4.6 eV narrower than our G₀W₀'s and 3.8 narrower than one measured band gap, though 0.3 above one edge of absorption."}, "notes": ["HSE06's band edges were sought on its k-mesh, at points where the ground state's bands lie at or near their edges, and where its own levels pointed to a narrower gap. So a place that symmetry doesn't fix is usually taken from those bands, and is only rough.", "Coordinates of k are in the reciprocal axes of the conventional cell."], "caution": "The crystal's structure or ground state is in some doubt; see the notes after the results.", "structure": {"cell": {"a": 8.016, "b": 8.234, "c": 10.452, "alpha": 103.13, "beta": 88.82, "gamma": 120.71}, "sites": [["C", "2i", 0.0669, 0.3392, 0.4007], ["C", "2i", 0.0682, 0.8286, 0.43], ["C", "2i", 0.1091, 0.7082, 0.6541], ["C", "2i", 0.1357, 0.6737, 0.7844], ["C", "2i", 0.1829, 0.0066, 0.8815], ["C", "2i", 0.1969, 0.8539, 0.8951], ["C", "2i", 0.2234, 0.3301, 0.9581], ["C", "2i", 0.2842, 0.3325, 0.5562], ["C", "2i", 0.2764, 0.8662, 0.0216], ["C", "2i", 0.2787, 0.8191, 0.5921], ["C", "2i", 0.3209, 0.1918, 0.1032], ["H", "2i", 0.001, 0.549, 0.8025], ["H", "2i", 0.1156, 0.2729, 0.873], ["H", "2i", 0.2003, 0.4211, 0.3581], ["H", "2i", 0.125, 0.0092, 0.7897], ["H", "2i", 0.1793, 0.3928, 0.0449], ["H", "2i", 0.2694, 0.2486, 0.6266], ["H", "2i", 0.2484, 0.636, 0.7851], ["H", "2i", 0.3744, 0.4876, 0.6047], ["H", "2i", 0.363, 0.9561, 0.4387], ["H", "2i", 0.3632, 0.4437, 0.9375], ["H", "2i", 0.3509, 0.2931, 0.4724], ["H", "2i", 0.3963, 0.0556, 0.208], ["H", "2i", 0.4027, 0.7431, 0.1983], ["H", "2i", 0.4344, 0.5903, 0.2343], ["O", "2i", 0.055, 0.8898, 0.3364], ["O", "2i", 0.2976, 0.7378, 0.0465], ["O", "2i", 0.3791, 0.3393, 0.1942], ["O", "2i", 0.4568, 0.7203, 0.2703], ["O", "2i", 0.4482, 0.8694, 0.6306], ["N", "2i", 0.0904, 0.2851, 0.5095], ["N", "2i", 0.239, 0.1697, 0.9814], ["N", "2i", 0.2443, 0.8692, 0.4832], ["N", "2i", 0.3325, 0.0368, 0.1175]], "relaxed_in": "r²SCAN+rVV10", "starting_structure": "a measured one from the Crystallography Open Database"}, "values": {"band_gap_eV": 4.33, "gap_type": "indirect", "valence_top_at": "near k = (−0.29, 0.07, 0.5)", "conduction_bottom_at": "zone-boundary point k = (0.5, −0.5, 0)", "least_direct_gap_eV": 4.39, "least_direct_gap_at": "near k = (−0.39, 0.32, 0.4)", "band_gap_with_spin_orbit_eV": 4.33}, "ground_state": {"method": "r²SCAN+rVV10", "program": "dft", "energy_above_hull_meV_per_atom": 147, "band_gap_eV": 3.45, "magnetic_order": "none"}, "notes_on_the_results": {"notes": ["Spin–orbit coupling doesn't change the gap in r²SCAN on this structure, and so is taken not to change HSE06's.", "The remaining notes are on the crystal's structure and ground state.", "The crystal's relaxation moved far from the starting structure.", "Its volume ends 8% smaller than in the measured structure from which it began. The calculation leaves out thermal and zero-point expansion."]}, "run_times": {"this_property": ["HSE06 single point with band energies (68 atoms, 12 k-points, bands at 9 k-points): 72 s on 16 vCPUs (Intel Xeon).", "r²SCAN single point, 2 runs (68 atoms): 8 s (18 k-points) and 31 s (80 k-points) on 16 vCPUs (Intel Xeon).", "r²SCAN single point with band energies, 3 runs (68 atoms, 18 k-points): from 25 s (bands at 75 k-points) to 43 s (bands at 97 k-points) on 16 vCPUs (Intel Xeon), summing to 95 s.", "r²SCAN+SOC single point with band energies (68 atoms, 18 k-points, with a search for the band edges over many further k-points): 28 s on 16 vCPUs (Intel Xeon).", "Together these used 62 vCPU-minutes.", "Of these, the runs added for a study of the band edges with spin–orbit coupling (methods run: r²SCAN, r²SCAN+SOC) used 43 vCPU-minutes.", "A calculation may also rest on runs that weren't added for it."]}}